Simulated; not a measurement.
{"formula": "Ca2Cu4GeSi", "space_group": "P-3m1", "property": "orbital make-up of the electronic states", "method": {"name": "r²SCAN, with Löwdin's projections of the states", "program": "our DFT code", "known_error": "In our tests on 61 crystals, our DFT code and VASP agreed within 0.05 eV on a centre and 1 point on a share nine times in ten, but another choice of orbitals often changes a share by 10 to 60% of itself, and typically moves a centre by 0.1 eV, or by 0.3 for an early metal's d and 0.7 for a metal's p."}, "notes": ["Our DFT code projects the states on free atoms' orbitals, made orthogonal by Löwdin's method, and our own script averages over energy, so counts and shares are approximate.", "A shell's centre is the mean energy of the middle 80% of its filled states, over all its element's atoms, and its marks are the means around their 10% and 90% points. Its count includes its share of the bonds, so a formally empty shell has one too.", "Energies are from the Fermi level, and states are counted down to −12 eV, or −17 for Ge 4s, Ge 4p and Si 3p. A shell may have gaps between its marks, so its centre is a mean and needn't be a level. Weight in a distant band can pull a mark far out, and the centre too.", "Densities of states are of both spins, and are converged to about 5%, except beside narrow peaks and in dips. Those at the Fermi level are averaged over about 0.1 eV, so beside a steep edge they take in its tail.", "The rest of the states lies in shells that aren't named, such as most elements' outer s, or in no orbital, as between the atoms. Most metals' empty p shells aren't projected on, so their neighbours' counts and shares take in part of that weight.", "The empty d shell of Ca is projected on for the shares, and not for the counts.", "The d shell of Ca is wide enough to take in part of the neighbours' states, so its weight at the Fermi level can be too high."], "values": {"filled_shells": {"Cu 3d": {"electrons_per_atom": 9.8, "centre_eV": -3.59, "lower_mark_eV": -4.7, "upper_mark_eV": -2.6}, "Ge 4s": {"electrons_per_atom": 1.6, "centre_eV": -9.36, "lower_mark_eV": -10.8, "upper_mark_eV": -3.4}, "Ge 4p": {"electrons_per_atom": 3.9, "centre_eV": -3.34, "lower_mark_eV": -6.2, "upper_mark_eV": -0.7}, "Si 3p": {"electrons_per_atom": 3.9, "centre_eV": -3.24, "lower_mark_eV": -6.1, "upper_mark_eV": -0.7}}, "states_at_the_fermi_level_per_eV_per_atom": 0.3, "mean_states_per_eV_per_atom_in_ranges_from_the_fermi_level": {"−1.5 to 0 eV": 0.39, "−0.3 to 0 eV": 0.31, "0 to 0.3 eV": 0.33, "0 to 1.5 eV": 0.33}, "shares_at_the_fermi_level_percent": {"Ca 3d": 29, "Si 3p": 14, "Cu 3d": 13, "Ge 4p": 13, "Ge 4s": 1, "the rest": 30}, "states_at_the_fermi_level_per_eV_per_atom_of_its_element": {"Ca 3d": 0.35, "Cu 3d": 0.08, "Ge 4s": 0.029, "Ge 4p": 0.3, "Si 3p": 0.32}}, "structure": {"cell": {"a": 4.11, "c": 9.887}, "sites": [["Ca", "2d", "1/3", "2/3", 0.2507], ["Cu", "2d", "1/3", "2/3", 0.5435], ["Cu", "2d", "1/3", "2/3", 0.9521], ["Ge", "1a", 0, 0, 0], ["Si", "1b", 0, 0, 0.5]], "relaxed_in": "r²SCAN", "starting_structure": "a calculated one from the Open Quantum Materials Database"}, "ground_state": {"method": "r²SCAN", "program": "our DFT code", "energy_above_hull_meV_per_atom": 54, "magnetic_order": "none"}, "notes_on_the_results": {"notes": ["Within 1.5 eV of the Fermi level the density of states, per eV and atom and averaged over about 0.1 eV, is highest (0.49) at −1.40 eV. Within 1.5 eV of the Fermi level it is lowest (0.22) at +1.15 eV."]}, "run_times": {"this_property": ["Our DFT code, r²SCAN single point with density of states, 2 runs (8 atoms, 400 k-points, 2,268-point k-mesh for the density of states): 14 s each on 16 vCPUs (AMD EPYC).", "Of these, the runs added for the analysis of the shells (methods run: r²SCAN) used 3.7 vCPU-minutes.", "Of these, the runs added for the analysis of the Fermi level (methods run: r²SCAN) used 3.7 vCPU-minutes.", "A calculation may also rest on runs that weren't added for it."]}}